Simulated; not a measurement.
{"step": "Si–C + H₂O → Si–OH + H–C", "site": "a vacancy of O", "place": "0.6 Å into the amorphous SiO₂ from interface 2, the C face, (000-1), of 4H-SiC under nitrided SiO₂", "stack": "nitrided SiO₂ on the polar faces of 4H-SiC", "series": ["the reactions of one O vacancy (at O233, a vacancy of O) in a stack of nitrided SiO₂ on the polar faces of 4H-SiC, by the reagent"], "model": "The clean cell has 283 atoms and is 11.1 × 11.1 Å in the plane. It repeats 15 Å of 4H-SiC and 12 Å of amorphous SiO₂, with no vacuum. In the plane the 4H-SiC has r²SCAN's lattice constant (a = 3.078 Å). The film is one small, fully bonded network of about 2.3 g/cm³, which stands in for the glass. It has five N atoms near interface 1, but its band edges and permittivity are taken as the pure oxide's. Interface 1 has six Si–O and five Si–N bonds to the film, with one C adatom on three Si. Interface 2 has three C–Si and three C–O bonds to the film, with eight threefold N atoms in place of C. The cell is one of 48 networks that were annealed by switching bonds under a model of springs, with three H atoms on chosen sorts of site. The learned potential PET-MAD relaxed the lowest, and r²SCAN chose among eight for a low energy, a clean gap, a small field in the channel and a usual density. The cell was aged until 47 anneals and pushes with PET-MAD proposed nothing that r²SCAN put 0.01 eV lower. r²SCAN then relaxed its atoms and its period. A real interface has many local structures, and this is only one.", "method": "Plane-wave PAW DFT in our DFT code, with waves that fade out about a cutoff of 510 eV and end at 561, the one k-point (¼, ¼, ¼) and 0.01 eV of Gaussian smearing. A model of springs sketched routes for this step, with its possible partners and the sides from which they meet. PET-MAD and another learned potential followed those, and proposed 7 routes. The meta-GGA r²SCAN took a single point at each one's top, and relaxed the ends of each, with all atoms free in a fixed lattice. It ran a climbing-image nudged elastic band of five inner images on 3 of them, and the one with about the lowest top is given, with a preference for the named bonds and for low ends. The screened hybrid HSE06 then relaxed that route's ends and band again. The values in the double range-separated hybrid HISS are single points on HSE06's structures. The values in r²SCAN+rVV10 and the GGA RPBE are single points on r²SCAN's structures. The periodic images of each stage's fitted dipole are removed by this study's own model of layered dielectrics. Every functional's start, top and end were solved with a search for lower electronic states. This is one step at one site of one model, and another mechanism can be lower. The energies have no vibrations, tunnelling or temperature.", "known_errors": "Against 10 measured activation energies of H₂'s reaction with dangling bonds and of the H's loss, with zero-point terms, HSE06 was 0.35 eV off on average (16% of their size). That missed our marks, but beat predicting no change between like cases. The others' mean misses were: HISS 0.36 eV (17%), r²SCAN 0.39 eV (18%). At the Si and Ge of a channel, its barriers counted from H₂ in the gas were on average 0.33 eV too low (21%), and its energies to free an H atom 0.48 eV too high (18%). Some of the measured barriers count from H₂ dissolved in the oxide, which could move that first error by 0.1 eV (6%) either way. Those are all in Si, SiGe, SiC or SiO₂, and no other material's, passivant's or step's energy was checked. In 162 cases drawn at random, a wider search from another seed found a top over 0.1 eV lower in r²SCAN for 11, by up to 1.05 eV (65% of its barrier). In 124 cases, VASP's r²SCAN barrier on the same structures differed by 0.01 eV on average (0.9%). A site alone was relaxed once from the clean stack's structure, with no search for lower forms. ", "notes": ["In HSE06 and r²SCAN the program warned that an end may lie above its minimum, which would make the barrier from it too low.", "In HSE06 and r²SCAN an atom over 5 Å away moves by over 0.4 Å between the ends, so the energies may include a change in the stack itself.", "In HSE06 the path dips at least 0.17 eV under its start on that side of the top, so the barrier from that dip is higher.", "In r²SCAN the path dips at least 0.11 eV under its start on that side of the top, so the barrier from that dip is higher."], "conventions": "The reaction energy is the end's less the start's. Each is this route's own local minimum, with the reactants or the products side by side, and their lowest form can lie well under it. Atoms keep their numbers in the clean stack, but for added ones and the site's own H, which follow those, and z runs across the layers. Each near atom is given in one periodic image, so a bond may cross the cell's edge. An IAO charge is an atom's charge in our DFT code's intrinsic atomic orbitals.", "bonds_in_HSE06": {"broken": ["C10–Si192", "O284–H286"], "formed": ["C10–H286", "Si192–O284"]}, "barrier_eV": {"HSE06": 0.65, "HISS": 0.59, "r²SCAN": 0.74, "r²SCAN+rVV10": 0.79, "RPBE": 0.92}, "reverse_barrier_eV": {"HSE06": 2.02, "HISS": 2.21, "r²SCAN": 1.99, "r²SCAN+rVV10": 1.95, "RPBE": 1.87}, "reaction_energy_eV": {"HSE06": -1.37, "HISS": -1.62, "r²SCAN": -1.25, "r²SCAN+rVV10": -1.16, "RPBE": -0.95}, "eV over the neutral site alone and H₂O in the gas": {"start": {"HSE06": 0.7, "HISS": 0.64, "r²SCAN": 0.43, "r²SCAN+rVV10": 0.18, "RPBE": 1.2}, "top": {"HSE06": 1.35, "HISS": 1.22, "r²SCAN": 1.17, "r²SCAN+rVV10": 0.97, "RPBE": 2.12}, "end": {"HSE06": -0.67, "HISS": -0.98, "r²SCAN": -0.82, "r²SCAN+rVV10": -0.99, "RPBE": 0.25}}, "agreement_of_the_functionals": {"spread_of_the_barrier": "0.33 eV, or 51% of HSE06's barrier", "all_give_the_reaction_energy_one_sign": true}, "paths": {"HSE06": {"distance_along_it_angstrom": [0.0, 1.65, 2.76, 4.12, 5.67, 7.2, 8.29], "uncorrected_energy_eV": [0.0, -0.1, -0.17, 0.18, 0.66, -1.28, -1.37], "lengths_angstrom": {"C10–Si192": [1.97, 2.06, 2.08, 2.34, 3.23, 3.4, 3.48], "C10–H286": [4.04, 3.7, 3.52, 2.98, 2.22, 1.08, 1.08], "Si192–O284": [3.11, 2.09, 1.9, 1.84, 1.75, 1.61, 1.62], "O284–H286": [0.96, 0.96, 0.96, 0.97, 0.98, 1.92, 1.97]}}, "r²SCAN": {"distance_along_it_angstrom": [0.0, 1.5, 2.82, 4.18, 5.72, 7.13, 8.26], "uncorrected_energy_eV": [0.0, 0.0, -0.11, 0.24, 0.75, -1.12, -1.24], "lengths_angstrom": {"C10–Si192": [1.97, 2.04, 2.09, 2.36, 3.22, 3.36, 3.46], "C10–H286": [4.06, 3.78, 3.52, 2.99, 2.18, 1.08, 1.08], "Si192–O284": [3.14, 2.25, 1.91, 1.84, 1.75, 1.62, 1.62], "O284–H286": [0.97, 0.96, 0.96, 0.98, 0.99, 1.88, 1.98]}}}, "hydrogen's_vibrations_in_r²SCAN": {"moving_atoms_with_all_others_held": ["H286"], "harmonic_modes_per_cm": {"start": [444, 1176, 3649], "top": ["386i", 1317, 3218], "end": [862, 946, 3107]}, "zero_point_energy_to_add_eV": {"barrier": {"H": -0.045, "D": -0.032}, "reverse_barrier": {"H": -0.024, "D": -0.017}, "reaction_energy": {"H": -0.022, "D": -0.016}}}, "rates": {"about": "Estimates as (kT/h) exp(−barrier/kT), with any zero-point term above, and with no entropy or tunnelling. They are for atoms that already lie as at that end, so the supply of a reactant isn't in them. A barrier under 0.15 eV has none, nor has a path with no top between its ends, or an end that is held or that lies over a dip. The isotope ratio is from the harmonic partition functions of the modes above. An error of 0.1 eV is a factor of 18 at 125 °C, and of 6 at 400 °C.", "reverse at 125 °C": {"log10_per_second": {"HSE06": -12.3, "HISS": -14.8, "r²SCAN": -12.0, "r²SCAN+rVV10": -11.5, "RPBE": -10.4}, "spread_in_decades": 4.4, "rate_over_that_with_D_for_every_moving_H": 1.4}, "reverse at 400 °C": {"log10_per_second": {"HSE06": -1.8, "HISS": -3.2, "r²SCAN": -1.6, "r²SCAN+rVV10": -1.3, "RPBE": -0.7}, "spread_in_decades": 2.5, "rate_over_that_with_D_for_every_moving_H": 1.4}}, "electrons_in_HSE06": {"gap of 4H-SiC, eV": 3.13, "start": {"iao_charges": {"O284": -0.75, "H285": 0.36, "H286": 0.39, "C10": -1.05, "Si192": 1.65}}, "top": {"iao_charges": {"O284": -0.64, "H285": 0.4, "H286": 0.41, "C10": -1.22, "Si192": 1.84}, "localised orbitals over the valence edge of 4H-SiC": [{"eV": 0.53, "spin": "both", "filling": 1.0, "largest_shares": {"C10": 0.49}}]}, "end": {"iao_charges": {"O284": -0.85, "H285": 0.41, "H286": 0.21, "C10": -0.99, "Si192": 1.82}}}, "ends_in_HSE06": {"start": [{"atom": "O284", "bonds_angstrom": {"H286": 0.962, "H285": 0.967}, "bond_angles_degrees": [103.7]}, {"atom": "H285", "bonds_angstrom": {"O284": 0.967}}, {"atom": "H286", "bonds_angstrom": {"O284": 0.962}}, {"atom": "C10", "bonds_angstrom": {"Si23": 1.945, "Si26": 1.957, "Si28": 1.959, "Si192": 1.972}, "bond_angles_degrees": [103.4, 105.1, 106.5, 107.5, 107.8, 125.4]}, {"atom": "Si192", "bonds_angstrom": {"O230": 1.63, "O283": 1.63, "O242": 1.637, "C10": 1.972}, "bond_angles_degrees": [103.4, 105.9, 106.2, 108.8, 115.2, 116.4]}], "end": [{"atom": "O284", "bonds_angstrom": {"H285": 0.961, "Si192": 1.618}, "bond_angles_degrees": [120.0]}, {"atom": "H285", "bonds_angstrom": {"O284": 0.961}}, {"atom": "H286", "bonds_angstrom": {"C10": 1.08}}, {"atom": "C10", "bonds_angstrom": {"H286": 1.08, "Si28": 1.863, "Si26": 1.872, "Si23": 1.924}, "bond_angles_degrees": [103.3, 105.2, 109.5, 112.3, 112.7, 113.0]}, {"atom": "Si192", "bonds_angstrom": {"O283": 1.593, "O230": 1.614, "O284": 1.618, "O242": 1.64}, "bond_angles_degrees": [103.4, 104.6, 105.0, 105.5, 117.2, 121.9]}]}, "near_atoms_in_HSE06_angstrom": {"start": {"H286": [-0.73, -1.92, -1.62], "O284": [-1.33, -2.42, -1.06], "H285": [-0.97, -2.31, -0.17], "C10": [-1.29, 0.74, 1.37], "O271": [1.77, 1.44, -1.25], "Si192": [-1.73, 0.62, -0.55], "N14": [1.69, 0.05, 1.79], "Si28": [0.45, 1.29, 2.1], "N9": [-0.45, -2.16, 1.75], "O230": [-0.49, 0.28, -1.56], "Si23": [-1.72, -0.97, 2.19], "Si206": [0.63, 1.19, -2.33], "O242": [-2.37, 2.06, -0.96], "O252": [2.82, -0.87, -0.62], "O283": [-2.91, -0.44, -0.92], "O222": [1.27, -3.11, -0.7], "N15": [0.82, 3.01, 1.68], "Si217": [2.7, -2.45, -0.23], "Si26": [-2.52, 2.07, 2.09], "N7": [-3.37, -1.49, 1.8], "C43": [0.41, 1.28, 4.02], "Si22": [-0.85, -3.88, 2.16], "C38": [-1.69, -0.93, 4.07], "Si219": [-3.98, 2.2, -1.14], "Si194": [0.65, -4.65, -0.52], "O227": [-0.44, -1.97, -4.1], "N12": [-2.13, 3.79, 1.7], "O275": [-4.59, 1.42, 0.14], "C8": [-4.27, 1.53, 1.53], "O267": [-0.75, -4.94, -1.29], "Si198": [-3.68, -1.59, -1.79], "C41": [-2.56, 2.01, 4.0], "O228": [-2.92, -2.0, -3.16], "O250": [-4.3, -2.79, -0.87], "Si216": [-1.91, -2.67, -4.21]}, "top, those over 0.1 Å from the start": {"H286": [0.0, 0.0, 0.0], "O284": [-0.52, -0.65, -0.52], "H285": [-0.68, -1.4, 0.15], "C10": [-1.23, 0.8, 1.66], "O271": [1.53, 1.0, -1.3], "Si192": [-1.71, 0.21, -1.48], "Si28": [0.42, 1.31, 2.23], "O230": [-0.69, 0.48, -2.69], "Si23": [-1.72, -0.87, 2.27], "Si206": [0.74, 1.26, -2.68], "O242": [-2.36, 1.66, -1.18], "O252": [2.94, -0.96, -0.57], "O283": [-2.84, -0.89, -1.5], "C43": [0.45, 1.3, 4.12], "Si219": [-3.96, 2.0, -1.18], "Si194": [0.55, -4.55, -0.5], "O227": [-0.54, -2.1, -4.09], "O275": [-4.53, 1.28, 0.15], "O267": [-0.91, -4.53, -1.25], "Si198": [-3.96, -1.89, -2.14], "O228": [-3.18, -2.47, -3.42], "O250": [-4.46, -2.94, -1.03], "Si216": [-1.93, -2.9, -4.33]}, "end, those over 0.1 Å from the start": {"H286": [-1.15, 0.92, 0.63], "O284": [-0.92, -0.67, -0.51], "H285": [-0.25, -1.31, -0.76], "C10": [-1.21, 0.86, 1.71], "O271": [1.49, 0.94, -1.31], "Si192": [-1.75, 0.12, -1.65], "Si28": [0.51, 1.33, 2.26], "O230": [-0.69, 0.43, -2.82], "Si206": [0.72, 1.22, -2.69], "O242": [-2.37, 1.59, -1.24], "O252": [2.96, -0.97, -0.54], "O283": [-3.03, -0.8, -1.89], "O222": [1.18, -3.0, -0.64], "Si26": [-2.51, 2.11, 2.2], "C43": [0.46, 1.31, 4.13], "Si219": [-3.96, 1.95, -1.21], "Si194": [0.54, -4.53, -0.49], "O227": [-0.61, -2.15, -4.06], "O275": [-4.49, 1.27, 0.16], "O267": [-0.91, -4.53, -1.25], "Si198": [-4.08, -1.94, -2.29], "O228": [-3.33, -2.64, -3.52], "O250": [-4.51, -2.92, -1.08], "Si216": [-1.99, -2.98, -4.35]}}, "other_routes_in_r²SCAN": ["Its top lies 0.00 eV over the given one's, and in it Si192–O284 doesn't change as named.", "Its top lies 0.10 eV over the given one's."], "run_times": ["r²SCAN relaxation in our DFT code (283 atoms): 42 s on 16 vCPUs (AMD EPYC).", "r²SCAN single point with a search for lower states in our DFT code, 5 runs (282 to 285 atoms): 96 to 374 s each on 16 vCPUs (AMD EPYC, Intel Xeon, Intel Xeon 6975P-C).", "sketches of the reaction's routes from a model of springs: 4 s on 2 vCPUs (AMD EPYC).", "searches for saddles and their ends with a learned potential, and not DFT (285 atoms): 49 s on one shared H100.", "r²SCAN single point in our DFT code, 7 runs (285 atoms): 43 to 102 s each on 16 vCPUs (AMD EPYC, AMD EPYC 9755, Intel Xeon, Intel Xeon 6975P-C, Intel Xeon Platinum 8259CL).", "r²SCAN relaxation of a reaction's end in our DFT code, 17 runs (282 to 285 atoms): 56 to 262 s each on 16 vCPUs (AMD EPYC, AMD EPYC 9755, Intel Xeon, Intel Xeon 6975P-C, Intel Xeon Platinum 8259CL).", "search of the reaction's routes with the learned potential PET-MAD (285 atoms): 1,734 s on 16 vCPUs (AMD EPYC).", "r²SCAN elastic band in our DFT code, 3 runs (285 atoms): 685 to 2,206 s each on 16 vCPUs (AMD EPYC, Intel Xeon).", "HSE06 relaxation in our DFT code (283 atoms): 272 s on 16 vCPUs (AMD EPYC).", "HSE06 single point with a search for lower states in our DFT code, 4 runs (283 to 285 atoms): 30 to 34 s each on one H100.", "HSE06 relaxation of a reaction's end in our DFT code, 3 runs (282 to 285 atoms): 14 s each on one H100.", "HSE06 elastic band in our DFT code (285 atoms): 105 s on one H100.", "HSE06 single point with a search for lower states in our DFT code (282 atoms): 577 s on 32 vCPUs (AMD EPYC).", "HISS single point with a search for lower states in our DFT code, 3 runs (285 atoms): 46 to 47 s each on one H100.", "HISS single point with a search for lower states in our DFT code (283 atoms): 56 s on one H200.", "HISS single point with a search for lower states in our DFT code (282 atoms): 543 s on 32 vCPUs (AMD EPYC).", "RPBE single point with a search for lower states in our DFT code, 5 runs (282 to 285 atoms): 80 to 183 s each on 16 vCPUs (AMD EPYC, Intel Xeon 6975P-C, Intel Xeon Platinum 8488C).", "r²SCAN+rVV10 single point with a search for lower states in our DFT code, 5 runs (282 to 285 atoms): 93 to 287 s each on 16 vCPUs (AMD EPYC, Intel Xeon).", "r²SCAN displacements of hydrogen in our DFT code, 3 runs (285 atoms): 120 to 183 s each on 16 vCPUs (AMD EPYC)."]}